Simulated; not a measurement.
{"formula": "C9H12Cl2NO4P", "space_group": "P-1", "property": "orbital make-up of the electronic states", "method": {"name": "r²SCAN+rVV10, with Löwdin's projections of the states", "program": "our DFT code", "known_error": "In our tests on 61 crystals, our DFT code and VASP agreed within 0.05 eV on a centre and 1 point on a share nine times in ten, but another choice of orbitals often changes a share by 10 to 60% of itself, and typically moves a centre by 0.1 eV, or by 0.3 for an early metal's d and 0.7 for a metal's p."}, "notes": ["Our DFT code projects the states on free atoms' orbitals, made orthogonal by Löwdin's method, and our own script averages over energy, so counts and shares are approximate.", "A shell's centre is the mean energy of the middle 80% of its filled states, over all its element's atoms, and its marks are the means around their 10% and 90% points. Its count includes its share of the bonds, so a formally empty shell has one too.", "What a shell has below the lowest energy that is counted, as in the 2s bands of N, O and F, is left out, so its count can be short.", "Energies are from the valence-band top, and states are counted down to −12 eV. A shell may have gaps between its marks, so its centre is a mean and needn't be a level. Weight in a distant band can pull a mark far out, and the centre too.", "The shares of the highest filled and the lowest empty state are means over any states that are degenerate with them. Those within 0.3 eV can differ, since a flatter band nearby can outweigh that state.", "The rest of the states lies in shells that aren't named, such as most elements' outer s, or in no orbital, as between the atoms.", "The remaining notes are on the crystal's structure and ground state.", "In a crystal of molecules, the gap in r²SCAN+rVV10 was typically 35 to 45% narrower than by G₀W₀ in our tests."], "structure": {"cell": {"a": 7.716, "b": 7.825, "c": 11.054, "alpha": 97.23, "beta": 110.54, "gamma": 101.56}, "sites": [["C", "2i", -0.0086, 0.2307, 0.4868], ["C", "2i", 0.0296, 0.7738, 0.3953], ["C", "2i", 0.0691, 0.8685, 0.8079], ["C", "2i", 0.1003, 0.3523, 0.72], ["C", "2i", 0.1403, 0.3594, 0.4765], ["C", "2i", 0.1744, 0.3836, 0.3611], ["C", "2i", 0.1541, 0.3507, 0.1377], ["C", "2i", 0.2483, 0.4814, 0.7139], ["C", "2i", 0.2683, 0.4874, 0.5946], ["H", "2i", 0.0348, 0.9662, 0.7476], ["H", "2i", 0.0254, 0.7383, 0.1679], ["H", "2i", 0.1137, 0.8648, 0.5997], ["H", "2i", 0.0939, 0.9253, 0.9092], ["H", "2i", 0.0336, 0.3777, 0.062], ["H", "2i", 0.1485, 0.8703, 0.3913], ["H", "2i", 0.198, 0.8341, 0.8047], ["H", "2i", 0.1995, 0.2447, 0.0929], ["H", "2i", 0.2901, 0.4986, 0.3759], ["H", "2i", 0.2725, 0.4708, 0.1814], ["H", "2i", 0.347, 0.5776, 0.8029], ["H", "2i", 0.4532, 0.7148, 0.6638], ["P", "2i", 0.4022, 0.9332, 0.1979], ["O", "2i", 0.0864, 0.3557, 0.8368], ["O", "2i", 0.1898, 0.881, 0.1498], ["O", "2i", 0.4079, 0.6121, 0.5869], ["O", "2i", 0.4926, 0.8775, 0.7797], ["N", "2i", 0.0917, 0.2911, 0.2394], ["Cl", "2i", 0.4895, 0.1557, 0.6315], ["Cl", "2i", 0.4852, 0.7838, 0.0743]], "relaxed_in": "r²SCAN+rVV10", "starting_structure": "a measured one from the Crystallography Open Database"}, "values": {"filled_shells": {"C 2p": {"electrons_per_atom": 2.8, "centre_eV": -5.13, "lower_mark_eV": -9.2, "upper_mark_eV": -1.2}, "H 1s": {"electrons_per_atom": 0.6, "centre_eV": -5.81, "lower_mark_eV": -9.7, "upper_mark_eV": -3.3}, "P 3p": {"electrons_per_atom": 1.3, "centre_eV": -5.78, "lower_mark_eV": -7.1, "upper_mark_eV": -3.8}, "O 2p": {"electrons_per_atom": 4.8, "centre_eV": -3.9, "lower_mark_eV": -8.3, "upper_mark_eV": -1.5}, "N 2p": {"electrons_per_atom": 2.8, "centre_eV": -5.39, "lower_mark_eV": -8.0, "upper_mark_eV": -0.9}, "Cl 3p": {"electrons_per_atom": 5.3, "centre_eV": -3.17, "lower_mark_eV": -6.5, "upper_mark_eV": -1.7}}, "shares_within_0.3_eV_of_the_valence_band_top_percent": {"C 2p": 64, "O 2p": 21, "N 2p": 11, "H 1s": 3, "the rest": 1}, "shares_within_0.3_eV_of_the_conduction_band_bottom_percent": {"C 2p": 66, "N 2p": 21, "O 2p": 6, "H 1s": 4, "the rest": 3}, "shares_of_the_highest_filled_state_percent": {"C 2p": 58, "O 2p": 21, "N 2p": 16, "H 1s": 4, "Cl 3p": 1, "the rest": 1}, "shares_of_the_lowest_empty_state_percent": {"C 2p": 66, "N 2p": 21, "O 2p": 6, "H 1s": 4, "the rest": 3}}, "ground_state": {"method": "r²SCAN+rVV10", "program": "our DFT code", "energy_above_hull_meV_per_atom": 189, "magnetic_order": "none"}, "notes_on_the_results": {"notes": ["The remaining notes are on the crystal's structure and ground state.", "Its volume ends 7% smaller than in the measured structure from which it began. The calculation leaves out thermal and zero-point expansion."]}, "run_times": {"this_property": ["Our DFT code, r²SCAN+rVV10 single point with density of states (58 atoms, 48 k-points, 384-point k-mesh for the density of states): 2.6 min on 16 vCPUs (AMD EPYC)."]}}